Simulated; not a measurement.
{"formula": "Mn3FeS4", "space_group": "P-43m", "property": "relaxed structure and formation energy", "method": {"name": "r²SCAN", "program": "dft", "known_error": "On compounds other than oxides and halides in our tests, it missed measured formation enthalpies by 0.06 eV per atom and volumes by 1.6% on average. Its competing phases and elements may have used any of our builds. Put on one zero, their energies agreed within 0.13 meV per atom in nine of ten, but about one magnetic run in fifty ended in another state."}, "notes": ["A learned potential took the relaxation's first steps, and DFT finished it. No distortion of lower symmetry was looked for, except any that an order of spins or orbitals brings, so the crystal may be unstable against one.", "The hull is built from a list of measured and predicted phases of these elements, in the same method. Most of those were relaxed by a learned potential and then loosely by DFT, which in a few left the potential's cell as it was.", "In our tests the cohesive energies of 22 transition metals missed by 0.4 eV per atom on average, and a compound carries its elements' errors in proportion.", "Our list of phases has no other structure of this formula, so none was compared.", "r²SCAN's large moments can open a gap in a chalcogenide or pnictide of Fe, Co or Ni that is really a metal, as FeSe is, though a real gap may also be over twice as wide.", "r²SCAN can choose the wrong magnetic order, or give one to a crystal that really has none."], "structure": {"cell": {"a": 5.613}, "sites": [["Mn", "3c", 0, 0.5, 0.5], ["Fe", "1b", 0.5, 0.5, 0.5], ["S", "4e", 0.2606, 0.2606, 0.2606]], "relaxed_in": "r²SCAN", "before_relaxation": {"source": "a calculated one from the Open Quantum Materials Database", "space_group": "P-43m", "cell": {"a": 5.426}, "sites": [["Mn", "3c", 0, 0.5, 0.5], ["Fe", "1b", 0.5, 0.5, 0.5], ["S", "4e", 0.26, 0.26, 0.26]]}}, "values": {"formation_energy_eV_per_atom": -0.887, "energy_above_hull_meV_per_atom": 91, "cohesive_energy_eV_per_atom": 4.16, "band_gap_eV": 0.36, "gap_is_direct": false, "least_direct_gap_eV": 0.67, "density_g_per_cm3": 3.28, "volume_Å3_per_atom": 22.1, "magnetic_order": "ferrimagnetic", "kind_of_order_is_decided_in_this_method": true, "net_moment_μB_per_formula_unit": 1.0, "dimensions_of_bonding": 3, "is_polar": false, "nearest_neighbours_Å": {"Fe–S": 2.33, "Mn–S": 2.4}, "neighbours": {"Mn": "4 S at 2.40 Å and 2 Fe at 2.81 Å [MnS₄ tetrahedron, angles 105 to 112°]", "Fe": "4 S at 2.33 Å and 6 Mn at 2.81 Å [FeS₄ tetrahedron]", "S": "1 Fe at 2.33 Å and 3 Mn at 2.40 Å"}, "shortest_distances_of_other_pairs_Å": {"Mn–Mn": 3.97}, "lowest_mixture_of_other_formulas": [{"formula": "MnS", "space_group": "F-43m", "share_of_atoms": 0.75, "formation_energy_eV_per_atom": -1.12, "structure_is_from": "the Materials Project"}, {"formula": "FeS", "space_group": "P4/nmm", "share_of_atoms": 0.25, "formation_energy_eV_per_atom": -0.55, "structure_is_from": "the Materials Project"}], "energy_above_that_mixture_meV_per_atom": 91}, "notes_on_the_results": {"notes": ["Through its 4 S, Mn shares edges with 2 Fe, and corners with 8 Mn (Mn–S–Mn 112°). Through its 4 S, Fe shares edges with 6 Mn.", "The formation energy is relative to antiferromagnetic δ-Mn (lower in r²SCAN than its usual form), ferromagnetic bcc Fe and orthorhombic S₈.", "The MnS in the mixture lies 45 meV per atom below its usual form, which is in space group Fm-3m (COD 9008675).", "In its magnetic order, a distortion strains the crystal by up to 1.4% and shifts atoms by up to 0.02 Å, which is averaged out in the structure that is given. Before that averaging, 2/3 of Mn has 4 S at 2.39 Å and 1/3 has 4 S at 2.42 Å.", "The band gap is indirect, from M to Γ. Both edges of the gap belong to the majority spin. The least direct gap within one spin lies at M."]}, "run_times": {"relaxation_and_ground_state": ["The learned potential PET-OMat, first guess at the structure, which DFT may not use (8 atoms): 10 s on 4 vCPUs (AMD EPYC).", "r²SCAN single point, 13 runs (8 atoms, spin-polarised): from 10 s (54 k-points) to 42 s (256 k-points, light settings) on 4 vCPUs, summing to 4.2 min.", "r²SCAN relaxation (8 atoms, 256 k-points, spin-polarised, 6 steps): 37 s on 16 vCPUs (AMD EPYC).", "r²SCAN single point, 6 runs (8 atoms, spin-polarised): from 15 s (5×5×5 k-mesh, light settings) to 41 s (500 k-points) on 4 vCPUs, summing to 2.9 min.", "r²SCAN single point (16 atoms, 128 k-points, spin-polarised, light settings): 13 s on 16 vCPUs (AMD EPYC).", "r²SCAN relaxation, 2 runs (8 atoms, spin-polarised): 12 s (5×5×5 k-mesh, 6 steps) and 14 s (250 k-points, 2 steps) on 16 vCPUs (AMD EPYC).", "r²SCAN relaxation, 2 runs (8 atoms, 96 k-points, spin-polarised): 25 s (5 steps) and 26 s (6 steps) on 4 vCPUs (AMD EPYC).", "r²SCAN single point with band energies (8 atoms, 250 k-points, bands at 89 k-points, spin-polarised): 15 s on 16 vCPUs (AMD EPYC).", "r²SCAN single point with band energies (8 atoms, 250 k-points, bands at 27 k-points, spin-polarised): 26 s on 4 vCPUs (AMD EPYC).", "Together these used 58 vCPU-minutes."]}}